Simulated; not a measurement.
{"formula": "Mg3SnCl8", "space_group": "R-3m", "property": "refractive index and optical absorption", "method": {"name": "r²SCAN+rVV10 by independent particles, moved to HSE06's gap, without excitons, local fields, phonons or spin–orbit coupling", "program": "dft", "known_error": "In our tests on 54 crystals with direct gaps over 1.2 eV, it missed the refractive index measured below the gap by 3% on average, while Abbe numbers were about a quarter too high, and absorption near the edge was often only half the measured."}, "notes": ["Local fields would lower the index and the absorption most for light polarised perpendicular to its layers. In our tests on four layered semiconductors, that index less the one within the layers was 0.2 to 0.6 too high, so a large birefringence may be half the real one, and a small one many times too small or of the wrong sign.", "The onsets share the error of HSE06's gap. In our tests on 31 oxides and halides of Zn, Cd, Ga, In, Ge, Sn or Sb, HSE06's gap was nearly always narrower than the measured one, by 0.55 eV on average.", "Coordinates of k are in the reciprocal axes of the conventional cell.", "The remaining notes are on the crystal's structure and ground state.", "The gap of a halide in r²SCAN+rVV10 is typically 25 to 35% too narrow, by our tests."], "caution": "Some of these results are doubtful; see the notes after them.", "values": {"refractive_index_at_long_wavelengths": 1.84, "electronic_permittivity": 3.4, "refractive_index_at_589_nm": 1.89, "refractive_index_at_589_nm_by_polarisation": {"across c": 1.91, "along c": 1.84}, "birefringence_at_long_wavelengths": 0.067, "birefringence_at_589_nm": 0.071, "abbe_number": 26, "onset_of_direct_absorption_at_1_per_μm_eV": 4.47, "onset_above_band_gap_eV": 0.49, "onset_of_direct_absorption_at_10_per_μm_eV": 4.56, "direct_absorption_at_589_nm_per_μm": 0, "efficiency_of_an_ideal_solar_cell_0.5_μm_thick_by_direct_absorption_percent": 0.0}, "structure": {"cell": {"a": 7.61, "c": 17.372}, "sites": [["Mg", "9d", 0.5, 0, 0.5], ["Sn", "3b", 0, 0, 0.5], ["Cl", "6c", 0, 0, 0.2457], ["Cl", "18h", 0.1505, 0.8495, 0.087]], "relaxed_in": "r²SCAN+rVV10", "starting_structure": "a calculated one from the Alexandria database"}, "ground_state": {"method": "r²SCAN+rVV10", "program": "dft", "energy_above_hull_meV_per_atom": 62, "magnetic_order": "none"}, "notes_on_the_results": {"notes": ["Every transition is moved up by 0.60 eV, which makes the least direct gap 4.47 eV, as in HSE06. The band gap in HSE06 is 3.98 eV, and without phonons nothing is absorbed between the two.", "The transition across r²SCAN+rVV10's least direct gap, at the zone-boundary point k = (0.5, 0, 0.5), is allowed: its Kane energy 2|p|²/m is 1.57 eV, as a mean over polarisations (1.9 across c and 0.98 along c).", "Up to 11 eV, the mean ε₂, smoothed by 0.1 eV, has peaks of 2.4 at 4.7 eV, 2.9 at 5.3 eV, 3.8 at 7.6 eV and 5.6 at 10.7 eV.", "Spin–orbit coupling, which is left out, narrows the least direct gap by 0.06 eV, and may move the onsets by as much.", "The remaining notes are on the crystal's structure and ground state.", "The crystal's relaxation began in space group C2/m with 12 atoms in the primitive cell, and ended within 0.03 Å of the higher symmetry of space group R-3m."]}, "run_times": {"this_property": ["HSE06 single point with band energies (12 atoms, 3×3×3 k-mesh, bands at 4 k-points): 35 s on 16 vCPUs (Intel Xeon).", "r²SCAN+rVV10 single point with independent-particle optics (12 atoms, 4×4×4 k-mesh, 104 bands, k·p interpolation between the k-points): 33 s on 4 vCPUs (Intel Xeon).", "r²SCAN+rVV10 single point with independent-particle optics (12 atoms, 4×4×4 k-mesh, 1 k-point for the optics, 28 empty bands): 18 s on 4 vCPUs (Intel Xeon).", "Together these used 13 vCPU-minutes."]}}